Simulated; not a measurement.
{"title": "Selective deposition: binding and first reactions of B₂H₆ [diborane] on bare Ge(100), with buckled dimers (p(2×2))", "notation": "A star marks what is bound to the surface.", "series": [{"series": "Selective deposition: B₂H₆ [diborane] on each surface", "what_changes": "the surface"}, {"series": "Selective deposition: each precursor on bare Ge(100), with buckled dimers (p(2×2))", "what_changes": "the precursor"}], "method": {"slab": "The slab was cut from the bulk crystal, with 7 atomic layers and an H-capped back. The lowest 2 layers and their H are held. For this record DFT relaxed all but the 32 held atoms of the slab's 72 (Ge₅₆H₁₆), in a periodic cell of 11.31 by 11.31 Å at 90° (1.28 nm²) that is 27.5 Å high.", "dft": "Plane-wave PAW DFT in our DFT code, with a cutoff of 510 eV (around which the plane waves fade out), a 2×2 mesh of k-points shifted from Γ by 0.5 and 0.5 of a step, Gaussian smearing of 0.01 eV and a dipole correction. Each gas is one molecule in a box, at the same cutoff. Structures were converged on r²SCAN+rVV10's own forces, to 0.03 eV/Å unless a doubt says otherwise, by our optimiser, in which a learned potential only chooses the next point. Each energy is then a single point with a search for lower electronic states, magnetic ones included. The values in HSE06-D3(BJ), optB88-vdW and rev-vdW-DF2 are such single points on r²SCAN+rVV10's structures, and not those methods' own minima or saddles. VASP 6.6.1 repeated r²SCAN+rVV10's single points, with its own PAW datasets and a cutoff of 600 eV. ωB97M-V was run only where r²SCAN+rVV10 gives the slab a gap of over 1.2 eV in all the states concerned.", "search_for_poses": "Poses of the whole molecule were proposed by the learned potential PET-MAD-S 1.6.0 and another learned potential, from 240 starts and by brief heating. DFT relaxed 6 of the lowest. The bound state is the lowest that stayed whole, of those and of the reactions' own starts, and a lower one may exist.", "search_for_reactions": "The sorts of reaction were chosen by rule, from the molecule's groups and the face's sites. Each was searched with the potential PET-MAD (PET-MAD-S 1.6, learned from r²SCAN without spin), with D3(BJ) added, from many docked starts at a few sites of each kind and from the lowest poses, by climbing from half-made bonds and by driving them. A second search with a learned potential proposed further paths. DFT followed the likeliest paths of the likeliest sorts, going by their tops and by how firmly their products are held. A product is its own path's, and a lower one may lie at another site. A saddle has a negative curvature in DFT, and was followed down on both sides. No barrier was searched for between the gas, the bound state and a path's own start. A lower path, or another reaction altogether, may exist.", "warnings": "The optimiser's points go through the program's interface for dynamics, which can warn of a trajectory's energy whenever the search jumps to an unrelated structure. A real change of electronic state at a given structure shows against its single point, and is then listed as a doubt.", "states": "All of these are r²SCAN+rVV10's, unless a key names another method. An atom's number is its place in the cell, and a bonded neighbour is any atom within about 1.3 times the sum of the covalent radii, which at a saddle can be a mere contact. Energies count from the surface before the step, with any arriving gas far away. An imaginary wavenumber is from DFT's curvature along a direction that the optimiser's model gave, so its size is a lower limit. Bader's charges are left out where their basins were doubtful, and on a slab with covalent bonds between like atoms, where their signs can mislead. Löwdin's are on another scale, and are too positive by the electrons that their orbitals miss, as their mean shows. A slab's gap and edges are those of the whole thin slab at its k-points, surface states and underside included, so they aren't the material's own. Those points omit Γ, so they can overstate even the slab's gap, and serve only to compare states. Where a molecule has no bound empty level, its LUMO is a state of its box. The dipole is the whole cell's, and is positive where its positive end is on top. Lists of vibrations hold the other atoms still, and so can give a smaller imaginary one. Positions are those of the molecule and the atoms that hold it, with the vacuum along +z."}, "known_errors": ["This method's transition states missed our check against measurements: r²SCAN+rVV10 put 18 of 19, mostly of small molecules on silicon and metals, lower against the gas than experiments do, and was off by 0.38 eV on average (76% of their mean size, or 3.7 decades in a rate at 250 °C), and rev-vdW-DF2 by 0.30 eV (59%). A second check judged r²SCAN+rVV10's mean errors by pass marks that we fixed beforehand. Its measurements are mostly of small molecules, and its desorptions mostly of weakly bound ones, near 200 K. The 55 free-energy barriers to desorption from metals were 22% off, mostly too high, which passes, but is no better than guessing one value for all (rev-vdW-DF2 was 30% off, mostly too low, and misses). Without Au and Ag r²SCAN+rVV10's error is 32%, which would miss. The 31 on bare oxides and graphite were 18% off, which passes (rev-vdW-DF2 was 29% off, and misses). The 20 prefactors of desorption were 1.5 decades off, mostly too high, which only just passes, but is no better than guessing one value for all. The 16 free-energy barriers to a first reaction on metals were 26% off, mostly too low, which misses (rev-vdW-DF2 was 26% off, mostly too low, and misses). The 14 free-energy barriers to a layer's decomposition on metals were 51% off, mostly too high, which misses, and is no better than guessing one value for all (rev-vdW-DF2 was 50% off, and misses). The worst was four times too high, in a perfect layer that left its fragments no free site, and 3 more layers gave no value. The 10 chances that a precursor reacts at a collision were 4.2 decades off, too high in 8, which misses, and is no better than guessing one value for all (rev-vdW-DF2 was 4.0 decades off, too high in 8, and misses). About half of those references are our estimates from the dose that saturates a face, whereas the calculation is for its best site. The 12 chances that H₂ or CH₄ reacts at a collision with a metal were 1.6 decades off, too high in 12, which passes (rev-vdW-DF2 was 1.0 decades off, too high in 10, and passes). The 43 full layers' densities were 27% off, which misses. On metals the outcome was right for 42 of 43 molecules that react on heating, and 18 of 27 that leave whole, which misses. Another 5 of its slowest cases hadn't ended. No rate was checked for a precursor of Mo, Ru or Hf, on a native oxide, or for any precursor on a layer.", "In r²SCAN+rVV10, 39 bound states moved by 0.02 eV on average (1% of the binding), and by 0.2 eV at most. The tops of 34 fastest reactions moved by 0.11 eV (11% of the barrier): four were lower by 0.1 to 0.5 eV, and three were higher, the worst by 0.8 and 1.2 eV. Once a slower reaction's top fell by 0.5 eV, which made it the fastest. Both searches share their potentials and their rules for sites, so they can miss the same path.", "Outside the rates, energies are electronic ones, extrapolated to no smearing, with no zero-point, thermal or entropy terms and no spin–orbit coupling. They hold for this slab and coverage, and the slab's size wasn't varied for this case.", "The face is one ideal slab, without steps, defects or impurities other than any that its description names, and it carries one such molecule in each cell.", "These are calculated steps on ideal slabs, and no forecast of whether or where a film grows, even where the methods agree. A rule that we built on such steps called 22 of 50 published cases of selective deposition rightly (44%), where always saying “no selectivity” gets 25."], "doubts": ["The p(2×2) buckling stands in for the real face's closely related c(4×2).", "Scissions were searched for within a row of dimers. One across the trough between two rows is given only if a pose fell that way, and its top might be lower, as one molecule's was by 0.25 eV."], "binding": {"value": {"quantity": "adsorption energy, which is negative where it binds. With its sign turned it's the barrier to desorption, if none lies in the way of adsorption", "eV": {"r²SCAN+rVV10": -0.38, "HSE06-D3(BJ)": -0.46, "optB88-vdW": -0.38, "rev-vdW-DF2": -0.32, "r²SCAN+rVV10 in VASP": -0.38}, "agreement": "The slab's 4 methods with dispersion agree on the sign, and span 0.14 eV, or 37% of r²SCAN+rVV10's value."}, "relaxed_poses_above_the_lowest_in_r²SCAN+rVV10_eV": "0.00, 0.01, 0.02, 0.02, 0.03, 0.03. These are the relaxations' own energies, before any search for a lower magnetic state.", "held_by": "no bond or hydrogen bond, going by distances", "shortest_distances_Å": {"its H to the face's Ge": 2.1}, "states": {"the surface alone": {"bonded_neighbours_Å": {"Ge55": "Ge48 2.44, Ge47 2.44, Ge54 2.53"}, "loewdin_charges_e": {"Ge55": 0.21, "mean of all atoms": 0.03}, "gap_eV": {"r²SCAN+rVV10": 0.42, "HSE06-D3(BJ)": 0.76}, "band_edges_from_the_vacuum_eV": {"r²SCAN+rVV10": {"highest_filled": -5.0, "lowest_empty": -4.58}, "HSE06-D3(BJ)": {"highest_filled": -5.1, "lowest_empty": -4.34}}, "dipole_e_Å": -0.15}, "the free molecule": {"bonded_neighbours_Å": {"B73": "H76 1.19, H74 1.19, H79 1.31, H75 1.31, B77 1.75", "B77": "H78 1.19, H80 1.19, H79 1.31, H75 1.31, B73 1.75", "H78": "B77 1.19"}, "loewdin_charges_e": {"B73": -0.15, "B77": -0.15, "H78": 0.07, "mean of all atoms": 0.05}, "homo_lumo_gap_eV": {"r²SCAN+rVV10": 6.54, "HSE06-D3(BJ)": 7.48}}, "the bound molecule": {"bonded_neighbours_Å": {"Ge55": "Ge48 2.45, Ge47 2.45, Ge54 2.56", "B73": "H74 1.19, H76 1.19, H79 1.33, H75 1.34, B77 1.74", "B77": "H80 1.19, H78 1.22, H75 1.30, H79 1.30, B73 1.74", "H78": "B77 1.22"}, "loewdin_charges_e": {"Ge55": 0.21, "B73": -0.15, "B77": -0.12, "H78": 0.03, "mean of all atoms": 0.03}, "gap_eV": {"r²SCAN+rVV10": 0.48, "HSE06-D3(BJ)": 0.83}, "dipole_e_Å": 0.0}}, "vibrations": {"method": "r²SCAN+rVV10, harmonic, with imaginary wavenumbers written as negative", "moving_atoms": "H6B2", "zero_point_energy_less_the_reactants_eV": -0.0, "wavenumbers_per_cm": [2710, 2676, 2610, 2365, 2161, 2059, 1818, 1644, 1164, 1133, 981, 949, 915, 866, 857, 825, 810, 338, 176, 156, 102, 81, 56, 33]}, "positions_Å": "Ge47 9.88 -1.57 14.04; Ge48 12.89 1.44 14.03; Ge54 13.71 -2.39 15.69; Ge55 11.99 -0.67 14.90; B73 11.07 2.31 17.41; H74 10.91 3.06 18.32; H75 12.07 1.48 17.71; H76 11.22 2.68 16.29; B77 11.11 0.61 17.74; H78 11.26 -0.17 16.81; H79 10.11 1.39 17.44; H80 10.98 0.15 18.82"}, "reactions": [{"sort": "scission of its B–H bond", "equation": "B₂H₆ → B₂H₅* + H*", "reacting_bonds": {"where_the_path's_search_began": "with the molecule's B brought to a Ge atom bonded to three Ge, and its H to a Ge atom bonded to three Ge, across the bond between those", "bonds_to_form": ["B73–Ge52", "H75–Ge49"], "bonds_to_break": ["B73–H75", "B77–H75"], "bonds_free_to_break_or_stay": ["Ge52–Ge49"]}, "outcome": "Three saddles were found on the path.", "doubts": ["Some of these results are doubtful; see the notes after them."], "values": [{"quantity": "barrier, from the bound molecule to the highest saddle", "eV": {"r²SCAN+rVV10": 0.55, "HSE06-D3(BJ)": 0.64, "optB88-vdW": 0.7, "rev-vdW-DF2": 0.62, "r²SCAN+rVV10 in VASP": 0.55}, "agreement": "The slab's 4 methods with dispersion span 0.15 eV, or 27% of r²SCAN+rVV10's value."}, {"quantity": "energy of the highest saddle, from the reactants apart", "eV": {"r²SCAN+rVV10": 0.18, "HSE06-D3(BJ)": 0.18, "optB88-vdW": 0.32, "rev-vdW-DF2": 0.3, "r²SCAN+rVV10 in VASP": 0.17}, "agreement": "The slab's 4 methods with dispersion agree on the sign, and span 0.14 eV, or 78% of r²SCAN+rVV10's value."}, {"quantity": "reaction energy with all the products on the surface, from the reactants apart", "eV": {"r²SCAN+rVV10": -1.29, "HSE06-D3(BJ)": -1.31, "optB88-vdW": -0.93, "rev-vdW-DF2": -0.91, "r²SCAN+rVV10 in VASP": -1.29}, "agreement": "The slab's 4 methods with dispersion agree on the sign, and span 0.40 eV, or 31% of r²SCAN+rVV10's value."}], "notes": ["Where two minima follow each other on the path, the saddle between them wasn't located. They can differ in conformation or in bonding."], "states": [{"state": "the path's start", "is": "a minimum", "energy_eV": -0.29, "lengths_Å": {"B73–Ge52": 3.63, "H75–Ge49": 4.07, "B73–H75": 1.31, "B77–H75": 1.32, "Ge52–Ge49": 2.56}, "bonded_neighbours_Å": {"Ge49": "Ge42 2.45, Ge41 2.45, Ge52 2.56", "Ge52": "Ge44 2.53, Ge45 2.53, Ge49 2.56", "B73": "H74 1.18, H76 1.22, H79 1.30, H75 1.31, B77 1.74", "H75": "B73 1.31, B77 1.32", "B77": "H78 1.19, H80 1.19, H75 1.32, H79 1.33, B73 1.74"}, "loewdin_charges_e": {"Ge49": 0.22, "Ge52": -0.12, "B73": -0.15, "H75": 0.23, "B77": -0.14, "mean of all atoms": 0.03}, "gap_eV": {"r²SCAN+rVV10": 0.49, "HSE06-D3(BJ)": 0.83}, "dipole_e_Å": 0.05}, {"state": "saddle 1", "is": "a saddle", "energy_eV": 0.18, "lengths_Å": {"B73–Ge52": 2.4, "H75–Ge49": 3.84, "B73–H75": 1.8, "B77–H75": 1.22, "Ge52–Ge49": 2.51}, "angles_deg": {"H75–B73–Ge52": 165, "Ge49–Ge52–B73": 61, "B73–H75–Ge49": 32, "B77–H75–Ge49": 87, "Ge52–Ge49–H75": 79}, "imaginary_wavenumber_per_cm": 328, "bonded_neighbours_Å": {"Ge49": "H76 1.80, Ge41 2.46, Ge42 2.46, Ge52 2.51, B73 2.50", "Ge52": "B73 2.40, Ge44 2.48, Ge45 2.48, Ge49 2.51", "B73": "H74 1.19, H76 1.28, H79 1.28, B77 1.90, Ge52 2.40, Ge49 2.50", "H75": "B77 1.22", "B77": "H78 1.19, H80 1.20, H75 1.22, H79 1.34, B73 1.90"}, "loewdin_charges_e": {"Ge49": 0.24, "Ge52": 0.0, "B73": -0.17, "H75": 0.14, "B77": -0.36, "mean of all atoms": 0.03}, "gap_eV": {"r²SCAN+rVV10": 0.54, "HSE06-D3(BJ)": 0.89}, "dipole_e_Å": -0.44, "other_bonds_since_the_reactants": "Ge49–H76 formed"}, {"state": "intermediate 1", "is": "a minimum", "energy_eV": 0.06, "lengths_Å": {"B73–Ge52": 2.12, "H75–Ge49": 4.08, "B73–H75": 2.45, "B77–H75": 1.2, "Ge52–Ge49": 2.49}, "other_bonds_since_the_reactants": "Ge49–B73 and Ge49–H76 formed"}, {"state": "intermediate 2", "is": "a minimum", "energy_eV": -0.64, "lengths_Å": {"B73–Ge52": 2.09, "H75–Ge49": 3.69, "B73–H75": 2.49, "B77–H75": 1.19, "Ge52–Ge49": 2.51}, "bonded_neighbours_Å": {"Ge49": "Ge41 2.43, Ge42 2.43, Ge52 2.51", "Ge52": "B73 2.09, Ge45 2.45, Ge44 2.46, Ge49 2.51", "B73": "H76 1.19, H74 1.20, H79 1.32, Ge52 2.09, B77 2.15", "H75": "B77 1.19", "B77": "H75 1.19, H80 1.19, H79 1.30, H78 1.33, B73 2.15"}, "loewdin_charges_e": {"Ge49": 0.21, "Ge52": 0.18, "B73": -0.38, "H75": 0.06, "B77": -0.25, "mean of all atoms": 0.03}, "gap_eV": {"r²SCAN+rVV10": 0.55, "HSE06-D3(BJ)": 0.9}, "dipole_e_Å": -0.37, "other_bonds_since_the_reactants": "Ge53–H78 formed"}, {"state": "saddle 2", "is": "a saddle", "energy_eV": -0.19, "lengths_Å": {"B73–Ge52": 2.06, "H75–Ge49": 2.52, "B73–H75": 2.73, "B77–H75": 1.23, "Ge52–Ge49": 2.5}, "angles_deg": {"H75–B73–Ge52": 73, "Ge49–Ge52–B73": 112, "B73–H75–Ge49": 93, "B77–H75–Ge49": 135, "Ge52–Ge49–H75": 71}, "imaginary_wavenumber_per_cm": 91, "bonded_neighbours_Å": {"Ge49": "Ge42 2.43, Ge41 2.45, Ge52 2.50", "Ge52": "B73 2.06, Ge45 2.45, Ge44 2.46, Ge49 2.50", "B73": "H74 1.20, H76 1.21, H79 1.29, Ge52 2.06, B77 2.16", "H75": "B77 1.23", "B77": "H80 1.20, H78 1.22, H75 1.23, H79 1.32, B73 2.16"}, "loewdin_charges_e": {"Ge49": 0.24, "Ge52": 0.26, "B73": -0.41, "H75": 0.0, "B77": -0.36, "mean of all atoms": 0.03}, "gap_eV": {"r²SCAN+rVV10": 0.6, "HSE06-D3(BJ)": 0.96}, "dipole_e_Å": -0.58}, {"state": "intermediate 3", "is": "a minimum", "energy_eV": -0.68, "lengths_Å": {"B73–Ge52": 2.08, "H75–Ge49": 1.75, "B73–H75": 2.93, "B77–H75": 1.32, "Ge52–Ge49": 2.48}, "bonded_neighbours_Å": {"Ge49": "H75 1.75, Ge42 2.45, Ge41 2.46, Ge52 2.48", "Ge52": "B73 2.08, Ge44 2.45, Ge45 2.46, Ge49 2.48", "B73": "H74 1.19, H76 1.20, H79 1.33, Ge52 2.08", "H75": "B77 1.32, Ge49 1.75", "B77": "H78 1.19, H80 1.20, H79 1.29, H75 1.32"}, "loewdin_charges_e": {"Ge49": 0.24, "Ge52": 0.19, "B73": -0.39, "H75": 0.06, "B77": -0.26, "mean of all atoms": 0.03}, "gap_eV": {"r²SCAN+rVV10": 0.59, "HSE06-D3(BJ)": 0.95}, "dipole_e_Å": -0.38, "other_bonds_since_the_reactants": "B73–B77 parted"}, {"state": "saddle 3", "is": "a saddle", "energy_eV": -0.28, "lengths_Å": {"B73–Ge52": 2.08, "H75–Ge49": 1.63, "B73–H75": 2.92, "B77–H75": 1.76, "Ge52–Ge49": 2.52}, "angles_deg": {"H75–B73–Ge52": 75, "Ge49–Ge52–B73": 96, "B73–H75–Ge49": 94, "B77–H75–Ge49": 121, "Ge52–Ge49–H75": 95}, "imaginary_wavenumber_per_cm": 595, "bonded_neighbours_Å": {"Ge49": "H75 1.63, Ge41 2.45, Ge42 2.45, Ge52 2.52", "Ge52": "B73 2.08, Ge44 2.45, Ge45 2.45, Ge49 2.52", "B73": "H76 1.20, H74 1.22, H79 1.29, B77 1.87, Ge52 2.08", "H75": "Ge49 1.63", "B77": "H78 1.19, H80 1.19, H79 1.31, B73 1.87"}, "loewdin_charges_e": {"Ge49": 0.15, "Ge52": 0.16, "B73": -0.42, "H75": -0.02, "B77": -0.08, "mean of all atoms": 0.03}, "gap_eV": {"r²SCAN+rVV10": 0.58, "HSE06-D3(BJ)": 0.93}, "dipole_e_Å": -0.14}, {"state": "the path's end", "is": "a minimum", "energy_eV": -1.29, "lengths_Å": {"B73–Ge52": 2.06, "H75–Ge49": 1.54, "B73–H75": 3.88, "B77–H75": 5.26, "Ge52–Ge49": 2.5}, "bonded_neighbours_Å": {"Ge49": "H75 1.54, Ge41 2.46, Ge42 2.46, Ge52 2.50", "Ge52": "B73 2.06, Ge45 2.46, Ge44 2.46, Ge49 2.50", "B73": "H76 1.19, H79 1.31, H74 1.31, B77 1.76, Ge52 2.06", "H75": "Ge49 1.54", "B77": "H80 1.19, H78 1.19, H74 1.32, H79 1.32, B73 1.76"}, "loewdin_charges_e": {"Ge49": 0.09, "Ge52": 0.15, "B73": -0.24, "H75": -0.02, "B77": -0.16, "mean of all atoms": 0.03}, "gap_eV": {"r²SCAN+rVV10": 0.57, "HSE06-D3(BJ)": 0.92}, "dipole_e_Å": -0.05, "other_bonds_since_the_reactants": "H74–B77 formed"}], "vibrations_at_its_top": {"method": "r²SCAN+rVV10, harmonic, with imaginary wavenumbers written as negative", "moving_atoms": "H6B2", "zero_point_energy_less_the_reactants_eV": -0.08, "wavenumbers_per_cm": [2654, 2629, 2555, 2428, 2064, 1899, 1758, 1348, 1164, 1102, 1055, 966, 907, 873, 745, 714, 344, 292, 269, 193, 161, 73, 49, -327]}, "positions_Å": {"saddle 1": "Ge41 4.19 4.05 14.04; Ge42 7.27 7.13 14.07; Ge44 7.02 1.52 14.01; Ge45 9.78 4.28 14.02; Ge49 6.30 5.01 14.88; Ge52 8.01 3.27 15.46; B73 6.77 4.30 17.23; H74 6.19 3.31 17.53; H75 6.26 5.19 18.72; H76 6.05 5.19 16.66; B77 7.47 5.34 18.66; H78 7.80 6.45 18.37; H79 7.94 4.66 17.62; H80 8.04 4.75 19.53", "the path's end": "Ge41 4.26 4.10 14.06; Ge42 7.22 7.05 14.06; Ge44 7.01 1.52 13.99; Ge45 9.80 4.30 13.98; Ge49 6.14 5.17 15.22; Ge52 7.92 3.40 15.29; B73 8.49 2.73 17.15; H74 9.44 1.84 17.01; H75 5.81 5.50 16.69; H76 7.67 2.31 17.90; B77 10.17 2.72 17.67; H78 11.01 3.13 16.93; H79 9.22 3.63 17.76; H80 10.43 2.29 18.75"}, "notes_on_the_results": {"doubts": ["By intermediate 3, B73–B77 parted too. The energies include that."]}}], "rates": {"about": "Rates are by transition-state theory, from each named method's energies on r²SCAN+rVV10's structures, with a value for each temperature. The spread is the range of the methods' logarithms. rev-vdW-DF2 and optB88-vdW are close kin, so their agreement shows little. Gases are ideal, with their translation, rigid rotation, symmetry number and spin. Calculated vibrations are r²SCAN+rVV10's harmonic ones, of the whole molecule and of the surface's light atoms that it engages. A small imaginary one counts as real, and any under 50 cm⁻¹ is raised to that. Every site is taken to cover 0.2 nm², to match the calculated one, to ignore its neighbours and to trap each molecule that strikes it while it's empty. Desorption follows from that by detailed balance. “At once” marks a constant over kT/h, about 10¹³ s⁻¹, where this theory fails and no spread is given. A reaction's rate is how fast an unreacted site is converted for good, if that were its only reaction. A product can fall back until its by-product leaves, or until a further step uses it up, which is assumed to take a second. Only the time that a site spends unreacted is counted, so a rate can exceed that step's. The rate includes the wait for a molecule, so it can't exceed the collisions, and methods that all reach that limit may still differ on the barrier. Tunnelling, other conformers and a weakly bound molecule's free gliding are left out, so the spread isn't the whole error. These are single steps on an ideal face, and not rates of growth.", "celsius": [150, 250, 350, 450], "gas_pressure_Pa": 10, "log10_collisions_with_a_site_per_second": [4.7, 4.6, 4.6, 4.6], "the_whole_molecule": {"vibrations": "calculated", "entropy_of_adsorption_J_per_mol_K_at_250_C_and_1_bar": -122, "desorption": {"log10_prefactor_per_second_at_250_C": 14.8, "arrhenius_activation_energy_eV_at_250_C": {"r²SCAN+rVV10": 0.29, "rev-vdW-DF2": 0.23, "optB88-vdW": 0.3, "HSE06-D3(BJ)": 0.38}, "log10_rate_constant_per_second": {"r²SCAN+rVV10": [11.3, 12.0, 12.4, 12.7], "rev-vdW-DF2": [12.0, 12.5, 12.9, 13.1], "optB88-vdW": [11.2, 11.9, 12.3, 12.6], "HSE06-D3(BJ)": [10.2, 11.1, 11.7, 12.1], "spread": [1.8, 1.4, 1.2, 1.0]}}, "log10_share_of_sites_taken_if_it_did_not_react": {"r²SCAN+rVV10": [-6.6, -7.3, -7.8, -8.1], "rev-vdW-DF2": [-7.3, -7.9, -8.3, -8.5], "optB88-vdW": [-6.5, -7.3, -7.7, -8.1], "HSE06-D3(BJ)": [-5.6, -6.5, -7.1, -7.5], "spread": [1.7, 1.4, 1.2, 1.0]}}, "reactions": [{"equation": "B₂H₆ → B₂H₅* + H*", "note": "By r²SCAN+rVV10 at 350 °C its product mostly falls back, so its rate rests on the assumed further step, and would be higher if that is quicker.", "vibrations": "calculated", "over_its_transition_state_from_the_bound_molecule": {"log10_prefactor_per_second_at_250_C": 12.3, "arrhenius_activation_energy_eV_at_250_C": {"r²SCAN+rVV10": 0.49, "rev-vdW-DF2": 0.56, "optB88-vdW": 0.64, "HSE06-D3(BJ)": 0.58}, "log10_rate_constant_per_second": {"r²SCAN+rVV10": [6.4, 7.5, 8.3, 8.8], "rev-vdW-DF2": [5.6, 6.9, 7.8, 8.4], "optB88-vdW": [4.7, 6.1, 7.1, 7.8], "HSE06-D3(BJ)": [5.4, 6.7, 7.6, 8.2], "spread": [1.7, 1.4, 1.2, 1.0]}}, "log10_reverse_rate_constant_per_second": {"r²SCAN+rVV10": [-4.1, -0.8, 1.5, 3.1], "rev-vdW-DF2": [-1.0, 1.7, 3.5, 4.9], "optB88-vdW": [-1.4, 1.4, 3.3, 4.7], "HSE06-D3(BJ)": [-4.3, -1.0, 1.3, 3.0], "spread": [3.3, 2.7, 2.2, 1.9]}, "log10_rate_of_first_reaching_its_product_per_site_per_second": {"r²SCAN+rVV10": [-0.2, 0.2, 0.5, 0.7], "rev-vdW-DF2": [-1.7, -1.0, -0.5, -0.1], "optB88-vdW": [-1.8, -1.1, -0.6, -0.2], "HSE06-D3(BJ)": [-0.2, 0.2, 0.5, 0.7], "spread": [1.6, 1.3, 1.1, 0.9]}, "log10_rate_per_site_per_second": {"r²SCAN+rVV10": [-0.2, 0.1, -1.0, -2.4], "rev-vdW-DF2": [-1.7, -2.7, -4.1, -5.0], "optB88-vdW": [-1.8, -2.5, -3.9, -4.9], "HSE06-D3(BJ)": [-0.2, 0.1, -0.9, -2.2], "spread": [1.6, 2.8, 3.2, 2.8]}}]}, "run_times": ["relaxations with a learned potential, and not DFT, 2 runs (80 atoms): 2 to 46 s each on one shared H100.", "anneals by molecular dynamics, and relaxations with a learned potential, and not DFT, 2 runs (80 atoms): 31 to 47 s each on one shared H100.", "search for poses with the learned potential PET-MAD-S 1.6.0 and D3 (80 atoms): 659 s on 16 vCPUs (Intel Xeon).", "r²SCAN+rVV10 relaxation in our DFT code, with the learned potential PET-MAD choosing the steps, 9 runs (72 to 80 atoms): 62 to 342 s each on 16 vCPUs (AMD EPYC, Intel Xeon).", "r²SCAN+rVV10 single point in our DFT code, with a search for lower electronic states, 12 runs (72 to 80 atoms): 148 to 445 s each on 16 vCPUs (AMD EPYC, Intel Xeon).", "r²SCAN+rVV10 relaxation of a molecule in our DFT code, with the learned potential PET-MAD choosing the steps (8 atoms): 23 s on 8 vCPUs (AMD EPYC).", "r²SCAN+rVV10 single point of a molecule in our DFT code, with a search for lower electronic states (8 atoms): 22 s on 8 vCPUs (AMD EPYC).", "search for the step's paths with the learned potential PET-MAD and D3(BJ) (80 atoms): 4,022 s on 16 vCPUs (AMD EPYC).", "first guesses at the step's saddles with the learned potential PET-MAD and D3(BJ) (80 atoms): 190 s on 16 vCPUs (Intel Xeon).", "searches for saddles and their ends with a learned potential, and not DFT, 3 runs (80 atoms): 12 to 345 s each on one shared H100.", "checks of the proposed structures with the learned potential PET-MAD and D3(BJ) (80 atoms): 114 s on 8 vCPUs (AMD EPYC).", "r²SCAN+rVV10 search for saddles and their ends in our DFT code, with the learned potential PET-MAD choosing the steps (80 atoms): 3,989 s on 32 vCPUs (Intel Xeon).", "rev-vdW-DF2 single point of a molecule in our DFT code, with a search for lower electronic states (8 atoms): 54 s on 8 vCPUs (Intel Xeon).", "optB88-vdW single point of a molecule in our DFT code, with a search for lower electronic states (8 atoms): 49 s on 8 vCPUs (Intel Xeon).", "HSE06-D3(BJ) single point of a molecule in our DFT code, with a search for lower electronic states (8 atoms): 43 s on 8 vCPUs (Intel Xeon).", "rev-vdW-DF2 single point in our DFT code, with a search for lower electronic states, 2 runs (72 to 80 atoms): 168 to 293 s each on 16 vCPUs (AMD EPYC, Intel Xeon).", "optB88-vdW single point in our DFT code, with a search for lower electronic states, 2 runs (72 to 80 atoms): 111 to 117 s each on 16 vCPUs (AMD EPYC).", "HSE06-D3(BJ) single point in our DFT code, with a search for lower electronic states, 2 runs (72 to 80 atoms): 737 to 1,510 s each on 16 vCPUs (AMD EPYC, Intel Xeon).", "rev-vdW-DF2 single points on 7 structures in our DFT code, with a search for lower electronic states (80 atoms): 948 s on 16 vCPUs (AMD EPYC).", "optB88-vdW single points on 7 structures in our DFT code, with a search for lower electronic states (80 atoms): 1,108 s on 16 vCPUs (AMD EPYC).", "HSE06-D3(BJ) single points on 7 structures in our DFT code, with a search for lower electronic states (80 atoms): 8,034 s on 16 vCPUs (Intel Xeon).", "r²SCAN+rVV10 force constants by finite differences in our DFT code, 3 runs (80 atoms): 961 to 1,798 s each on 16 vCPUs (AMD EPYC, Intel Xeon).", "r²SCAN+rVV10 force constants by finite differences in our DFT code (8 atoms): 303 s on 8 vCPUs (Intel Xeon)."]}